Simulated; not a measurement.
{"formula": "CaMnOSe", "space_group": "Pca2_1", "property": "magnetic ground state among collinear orders", "method": {"name": "r²SCAN", "program": "dft", "known_error": "On insulators without a U in our tests, it told rightly whether a magnet has a net moment or is an antiferromagnet in 124 of 135, missed measured ordered moments by 0.4 μB on average, and gave an order to 9 of 22 that really have none. Its competing phases and elements may have used any of our builds. Put on one zero, their energies agreed within 0.13 meV per atom in nine of ten, but about one magnetic run in fifty ended in another state."}, "notes": ["The moments are spins alone, and a site's is that within a sphere whose radius is about 0.4 of its atom's shortest bond."], "caution": "Some of these results are doubtful; see the notes after them.", "structure": {"cell": {"a": 5.963, "b": 9.027, "c": 5.845}, "sites": [["Ca", "4a", 0.0055, 0.1722, 0], ["Mn", "4a", 0.1028, 0.435, 0.3944], ["O", "4a", 0.0907, 0.4179, 0.0462], ["Se", "4a", 0.0107, 0.8368, 0.0006]], "relaxed_in": "r²SCAN", "starting_structure": "a calculated one from the Open Quantum Materials Database"}, "values": {"magnetic_order": "antiferromagnetic", "kind_of_order_is_decided_in_this_method": true, "net_moment_μB_per_formula_unit": 0.0, "site_moments_μB": {"Mn": [3.81, -3.81], "O": [0.04, -0.04]}, "list_of_orders": [{"order": "the ground state's order (spins opposed in all of the Mn–Mn pairs at 3.28 Å, none at 3.39 Å and all at 8.34 Å)", "energy_meV_per_magnetic_atom": -140}, {"order": "spins opposed in all of the Mn–Mn pairs at 3.28 Å, all at 3.39 Å and none at 8.34 Å", "energy_meV_per_magnetic_atom": -140}, {"order": "spins opposed in all of the Mn–Mn pairs at 3.28 Å, half at 3.39 Å and all at 8.34 Å", "energy_meV_per_magnetic_atom": -140}, {"order": "spins opposed in all of the Mn–Mn pairs at 3.28 Å, all at 3.39 Å and all at 8.34 Å", "energy_meV_per_magnetic_atom": -139}, {"order": "parallel spins", "energy_meV_per_magnetic_atom": 0}]}, "ground_state": {"method": "r²SCAN", "program": "dft", "energy_above_hull_meV_per_atom": 7}, "notes_on_the_results": {"notes": ["By their coarse meshes of k-points, the list's energies can be several meV off.", "Spins are opposed in all of the Mn–Mn pairs at 3.20 Å and in all at 3.38 Å. The spins form alternating (010) layers, 1.2 to 7.9 Å apart.", "This is the lowest state found from 17 collinear starts. The list's distances and energies, per Mn, are from rougher runs with fewer k-points, on the structure relaxed from parallel spins. With the two compared states relaxed and with the full k-points, this state lies 157 meV per Mn below parallel spins. The list leaves out further states, from −139 up.", "By our own fit to the orders' energies, the couplings compete. So a non-collinear order, which this search leaves out, is likely to be lower.", "Without a U, the gap in r²SCAN of a compound with moments on an open d shell can be several times too narrow."]}}